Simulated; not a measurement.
{"film": "amorphous In–Zn oxide (In:Zn = 5:1)", "defect": "two H in an oxygen vacancy", "series": "Pairs of H in oxygen vacancies in amorphous In–Zn oxide (In:Zn = 5:1), from site to site", "method": "Plane-wave PAW DFT in our DFT code, at the one k-point (¼, ¼, ¼) and at the film's own fixed lattice. r²SCAN found the structures, with the middle of a smooth cutoff at 330 eV in the searches and then at 540 eV. HSE06, DD-PBE0 and HISS are single points at those structures, at 510 eV. DD-PBE0 has 1/ε∞ = 0.244 of exact exchange, by the film's calculated ε∞, and HISS is a double range-separated hybrid. An even number of electrons was relaxed without spin, and then tested for a lower magnetic state in r²SCAN, but in the hybrids only at saddles with a narrow gap. \"HSE06, relaxed\" is no single point, but has each structure converged again in HSE06. At each charge DFT relaxed starting structures about the site, and for a full shell that stayed there a learned potential proposed more. The lowest form at the site was taken, which needn't be the lowest in the cell. Where hops were searched, it then settled, step by step, into any lower minimum that it reaches with its electrons kept, either over less than 0.2 eV or, if that minimum is no hop away, by a way no higher than its lowest hop. Values are for the settled form unless they say otherwise. At charge 0 only forms with both H on metals were searched, and others may lie lower. At +2, which was searched less widely, the pair is H₂, or one H on metal with a hydroxyl near it. A formation energy has the Fermi level at the conduction edge, counts O from ½O₂ and H from ½H₂ at rest, and has Kumagai and Oba's correction for a charge's images. A level (q/q′) is the Fermi level at which those charges tie. Levels are counted from the same method's conduction edge in the perfect cell, with its atoms at rest, so a negative one is in the gap and a positive one in the band. That edge is at Γ, from a 2×2×2 mesh. Electrons that spread over more than a quarter of the atoms are the band's, and give no value. Atoms' shares and charges, lengths and harmonic wavenumbers are r²SCAN's. A free energy adds the ideal gas and three modes for each atom that comes or goes, and no other change in the film's vibrations or edges. To see whether the glass itself had relaxed, each full shell's form was undone, with any missing O put back in the best of up to 25 holes. A form one hop away wasn't, and may include such a gain. It's the end of one of the lowest few hops, and others may end lower. In, Ga and Zn count as bonded to O within 2.65, 2.35 and 2.5 Å, and to H within 2.45, 2.2 and 2.25. A bond to O is broken or made if it passes that by 0.15 Å on both sides. Coordinates are in Å from the O, the vacant site, the H or the middle of two H.", "film's_making": "The film is modelled by 7 cubic, periodic and stoichiometric cells of 174 atoms, with no surface and no hydrogen of their own. A learned potential cooled each from a melt, at 30 K/ps from 1,900 to 700 K, at no pressure. Most compositions were cooled more slowly, but those like this one then tend to crystallise. 1 more of this film's cells was dropped for beginning to crystallise. r²SCAN relaxed the cells to zero pressure, though a cube keeps a shear stress of about 1 GPa, and aged them: it put a vacancy (neutral, and +2) or a proton at each O, or a hydride beside each metal atom, relaxed, undid that and relaxed again, and kept any form that was over 0.04 eV lower with no O–O or metal–metal bond. A wider search can still find lower ones. A sputtered or ALD film isn't made so, and its structure may differ.", "known_errors": "At 34 sites r²SCAN's search was repeated with twice the effort and another seed. Of their 60 forms, 49 kept their energy within 0.05 eV. Seven came out lower, by up to 0.4 eV (about 30% of r²SCAN's gap), and four higher, by up to 0.75. Forms in five compositions were relaxed again in cells eight times as large, in r²SCAN at the lower cutoff and with no new search. Some bare vacancies then gave their electrons to the band, and fell by 0.4 to 1.5 eV (30% of r²SCAN's gap or more), so the small cell can hold forms that a film wouldn't. They were all three neutral ones whose filled level lay within 0.3 eV of the conduction edge, three of 13 from there to 0.7, and seven of nine at +1 within 0.6, but none of 13 deeper forms. With electrons kept at the defect, 39 levels moved by 0.05 eV (root mean square; 4% of that gap), and 81 formation energies by 0.06, but 20 others, in which more than five atoms move over 0.5 Å, by 0.18 (15%). At the same structures, 16 r²SCAN levels differed in VASP by 0.04 eV, and 40 formation energies by 0.07 (root mean squares; 3 and 5% of the gap). From each method's conduction edge, 29 levels lay on average 0.57 eV higher in r²SCAN than in the RPA with G₀W₀'s edge, and 0.40 higher in HSE06 (19 and 14% of G₀W₀'s gap). DD-PBE0's and HISS's differed from the RPA's by 2 and 5% of it (root mean squares), though their gaps are 17% wider.", "lab_check": "We found no measured thermodynamic level or formation energy of this defect in an amorphous film, so those and their trends with composition are unchecked. HSE06's gap of amorphous InGaZnO₄ is 21% under measured ones, and DD-PBE0's and HISS's are 8 to 9% over.", "cell": {"atoms": "In60 Zn12 O102", "side_Å": 13.24, "film's_density_g/cm³": 6.63}, "site": "cell 5, site 113 (In3), an O that was chosen at random, apart from its cell's others, but its defect then led to a lower form of the cell, in which it needn't be a typical one", "that_O_in_the_perfect_film": {"its_metals_(and_how_many_O_each_has)": "In at 2.04 Å (5 O), In at 2.07 Å (6 O), In at 2.11 Å (5 O)", "Bader_charge_e": -1.26, "electron's_potential_energy_over_the_mean_at_O_eV": 0.34, "atoms_within_3.5_Å_xyz": "O 0.00 0.00 0.00; In -0.02 0.68 1.92; In -0.18 -1.79 -1.02; In -1.82 0.87 -0.59; O -0.91 2.34 0.74; O -0.81 -2.68 0.78; O 0.11 2.01 -2.11; O -2.27 -1.07 -1.63; O 2.03 -2.15 -0.92; O 0.16 -0.73 -3.03; O -3.07 -0.23 0.78; Zn -2.20 -1.79 1.74; O 1.76 1.61 2.51; In 0.42 3.39 -0.65"}, "cell's_gap_eV": {"r²SCAN": 0.8, "HSE06": 1.85, "DD-PBE0": 2.48, "HISS": 2.75, "HSE06, relaxed": 1.9}, "calculated_static_permittivity_in_the_correction": 15.4, "charges": [{"charge": "+2", "starting_structures": "31, of which 3 went to another place or bonding", "hydrogen_is": "one H on metal and a hydroxyl", "hydrogen": [{"nearest_O_Å": 2.613, "its_metals": "In at 1.86 Å (4 O), In at 2.04 Å (5 O)", "other_H_Å": 3.342, "Bader_charge_e": -0.45}, {"nearest_O_Å": 0.972, "next_O_Å": 2.17, "between_those_O_Å": 2.79, "nearest_O's_metals": "Zn at 2.06 Å (4 O), In at 2.21 Å (5 O), In at 2.46 Å (6 O)", "other_H_Å": 3.342, "Bader_charge_e": 0.56}], "from_the_chosen_site_Å": 1.85, "film's_change": {"furthest_move": "O by 0.29 Å"}, "atoms_within_3.5_Å_xyz": "O -0.20 -0.95 0.40; In 0.72 0.01 -1.37; H 0.89 1.41 0.10; H -0.89 -1.41 -0.10; Zn -1.48 0.01 1.69; O -1.31 0.76 -1.79; O -2.26 1.47 0.55; In 0.82 2.29 1.73; In -1.14 2.69 -0.83; O 2.81 -0.41 -1.12; O 0.56 -1.70 -2.58; Zn 3.03 -1.28 0.65; In 0.61 -3.15 1.16", "H's_wavenumbers_cm⁻¹": [3623, 1458, 982, 699, 653, 589], "formation_energy_eV": {"r²SCAN": 1.46, "HSE06": 1.6, "DD-PBE0": 2.16, "HISS": 2.62, "HSE06, relaxed": 1.65}, "of_which_the_images'_correction_in_r²SCAN_eV": 0.38, "to_add_for_a_free_energy_eV": {"for its H, against 0.05 bar of H₂": {"100 °C": 0.73}, "note": "Those two gases can't be in equilibrium together. In H₂, water sets a far lower potential for O, which wasn't calculated."}}, {"charge": "+1", "starting_structures": "2, of which 1 gave electrons to the conduction band", "hydrogen_is": "two H on metals", "hydrogen": [{"nearest_O_Å": 2.544, "its_metals": "In at 1.87 Å (4 O), In at 2.11 Å (5 O), In at 2.19 Å (5 O)", "other_H_Å": 2.719, "Bader_charge_e": -0.46}, {"nearest_O_Å": 2.336, "its_metals": "Zn at 1.70 Å (4 O), In at 2.41 Å (4 O)", "other_H_Å": 2.719, "Bader_charge_e": -0.23}], "from_the_chosen_site_Å": 1.1, "film's_change": {"furthest_move": "O by 1.52 Å", "move_over_0.5_Å": "5 O, 1 Zn and 2 In", "bonds_broken": "3 In–O and 1 Zn–O", "bonds_made": "4 In–O and 1 Zn–O"}, "formation_energy_eV": {"r²SCAN": 4.23, "HSE06": 4.75, "DD-PBE0": 5.02, "HISS": 5.75}, "of_which_the_images'_correction_in_r²SCAN_eV": 0.08}, {"charge": "0", "starting_structures": "39, of which 2 went to another place or bonding", "hydrogen_is": "two H on metals", "hydrogen": [{"nearest_O_Å": 2.564, "its_metals": "In at 1.85 Å (4 O), In at 2.12 Å (5 O), In at 2.25 Å (5 O)", "other_H_Å": 2.885, "Bader_charge_e": -0.46}, {"nearest_O_Å": 2.632, "its_metals": "In at 1.83 Å (4 O), Zn at 2.16 Å (4 O)", "other_H_Å": 2.885, "Bader_charge_e": -0.42}], "from_the_chosen_site_Å": 1.17, "film's_change": {"furthest_move": "O by 1.54 Å", "move_over_0.5_Å": "5 O, 1 Zn and 5 In", "bonds_broken": "4 In–O and 1 Zn–O", "bonds_made": "6 In–O and 1 Zn–O"}, "H's_wavenumbers_cm⁻¹": [1419, 1375, 786, 742, 618, 531], "formation_energy_eV": {"r²SCAN": 3.42, "HSE06": 3.45, "DD-PBE0": 3.43, "HISS": 3.92, "HSE06, relaxed": 3.42}, "a_lower_form_one_hop_away": {"hop": "from two H on metals to one H on metal and a hydroxyl", "barrier_in_r²SCAN_eV": 0.73, "formation_energy_eV": {"r²SCAN": 3.07, "HSE06": 3.04, "DD-PBE0": 3.03, "HISS": 3.7}}, "to_add_for_a_free_energy_eV": {"note": "Those two gases can't be in equilibrium together. In H₂, water sets a far lower potential for O, which wasn't calculated."}}], "level_(+2/0)_from_the_conduction_edge_eV": {"r²SCAN": 0.98, "HSE06": 0.92, "DD-PBE0": 0.64, "HISS": 0.65, "HSE06, relaxed": 0.88}, "that_level_with_the_lower_forms_one_hop_away_eV": {"r²SCAN": 0.8, "HSE06": 0.72, "DD-PBE0": 0.44, "HISS": 0.54}, "stable_charge_at_the_conduction_edge,_before_any_hop": {"r²SCAN": "+2", "HSE06": "+2", "DD-PBE0": "+2", "HISS": "+2", "HSE06, relaxed": "+2"}, "those_methods_agree_on_it": true, "formation_energy_of_this_site's_vacancy_with_no_H,_before_any_settling_elsewhere,_by_charge_eV": {"+2": {"r²SCAN": 2.53, "HSE06": 2.75, "DD-PBE0": 3.31, "HISS": 4.01, "HSE06, relaxed": 2.8}, "0": {"r²SCAN": 3.07, "HSE06": 2.93, "DD-PBE0": 2.94, "HISS": 3.56, "HSE06, relaxed": 2.92}}, "energy_of_filling_it_from_H₂,_for_each_H,_with_electrons_at_the_conduction_edge_eV": {"from charge 0 to 0": {"r²SCAN": 0.17, "HSE06": 0.26, "DD-PBE0": 0.24, "HISS": 0.18, "HSE06, relaxed": 0.25}, "from charge +2 to 0": {"r²SCAN": 0.45, "HSE06": 0.35, "DD-PBE0": 0.06, "HISS": -0.05, "HSE06, relaxed": 0.31}}, "notes": ["Adding this defect and undoing it lowered the cell by 0.44 eV in r²SCAN, so the search began again from the lower cell, in which the chosen O may have moved, and all values are counted from that.", "At charge +1, in relaxed HSE06, the electrons lie in the conduction band, so there is no value.", "At charge +1, the program warns of gap_may_close in relaxed HSE06.", "At charge +1, relaxing in HSE06 led to another structure, with a move of 1.5 Å, so that has no value."], "note_on_the_runs": "A run of rough relaxations has up to four, with the time of all and the steps of the longest.", "run_times": ["rough r²SCAN relaxations of a search, in our DFT code, 54 runs (174 to 175 atoms): 45 to 876 s each on 8 vCPUs (AMD EPYC, Intel Xeon).", "relaxations with a learned potential, and not DFT, 4 runs (175 atoms): 5 to 8 s each on one shared H100.", "r²SCAN relaxation and single point, in our DFT code, 6 runs (174 to 175 atoms): 186 to 645 s each on 8 vCPUs (AMD EPYC, Intel Xeon).", "rough r²SCAN relaxations of a search, in our DFT code, 9 runs (174 to 175 atoms): 186 to 1,131 s each on 4 vCPUs (AMD EPYC, Intel Xeon).", "single points in HSE06, DD-PBE0, HISS, with the search for lower states, in our DFT code, 4 runs (174 to 175 atoms): 44 to 143 s each on one H100.", "HSE06 relaxation and single point, in our DFT code, 4 runs (174 to 175 atoms): 23 to 69 s each on one H100.", "r²SCAN force constants by finite differences, in our DFT code, 3 runs (174 to 175 atoms): 181 to 1,415 s each on 8 vCPUs (AMD EPYC, Intel Xeon).", "the molecule O₂ in each method, in our DFT code (2 atoms): 76 s on one H200.", "the molecule H₂ in each method, in our DFT code (2 atoms): 63 s on one H200.", "single points in r²SCAN, HSE06, DD-PBE0, HISS, with the search for lower states, in our DFT code (174 atoms): 132 s on one H100.", "single points in HSE06, with the search for lower states, in our DFT code (174 atoms): 41 s on one H100."]}